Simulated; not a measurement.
{"formula": "Ca2MnO4", "space_group": "I4/mmm", "property": "surface energy and band edges", "of": {"face": "(1 0 1)", "termination": "half a plane of O, with Ca at 0.51 Å beneath it as cut"}, "method": {"name": "r²SCAN+U (U = 1.7 eV on Mn) on a slab, with HSE06 for the band edges that are marked so", "program": "dft", "known_error": "Magnets with a gap are untested, and on ten faces of other crystals ionisation energies were on average 0.8 eV too low in r²SCAN and 0.4 eV off in HSE06, and up to 1.7 and 1.1 too low. No slab in those tests had a U."}, "notes": ["The slab was started in the crystal's magnetic order, and no other was tried at the face.", "The band edges are the crystal's own, and leave out the face's states in the gap.", "The moments are sizes, for each element's outermost atoms, however deep those lie. Each is within a sphere whose radius is about 0.4 of its atom's shortest bond, so a change in that bond at the face changes the value by that alone.", "The cut leaves half of one plane on each side, and a face that ends in a whole plane can have very different values.", "The cut breaks 35.0 Ca–O (2.52 to 2.62 Å) and 4.4 Mn–O (1.85 Å) bonds per nm², for the two new faces together.", "With a U, the d or f electrons at a face may have several states, and no other was sought.", "The slab is bare and stoichiometric. A learned potential (PET-OMat) chose its cut and starting positions, from which r²SCAN+U relaxed it, with its middle held. A reconstruction may have been missed.", "The remaining notes are on the crystal's structure and ground state.", "A real form can lie above another if it is made at high pressure or temperature. DFT can also misrank two forms, as r²SCAN puts rutile above anatase, and hcp Co above bcc.", "In our tests on oxides, the gap in r²SCAN with a U missed measured ones by 0.5 eV on average, and was about as often too wide as too narrow.", "r²SCAN+U can choose the wrong magnetic order, or give one to a crystal that really has none."], "caution": "Some of these results are doubtful; see the notes after them.", "structure": {"cell": {"a": 3.692, "c": 11.815}, "sites": [["Ca", "4e", 0, 0, 0.3547], ["Mn", "2a", 0, 0, 0], ["O", "4c", 0, 0.5, 0], ["O", "4e", 0, 0, 0.1628]], "relaxed_in": "r²SCAN+U (U = 1.7 eV on Mn)", "starting_structure": "a calculated one from the Materials Project", "slab": {"atoms": 70, "thickness_A": 17.6, "surface_cell": {"a": 6.46, "b": 7.38, "gamma": 73.4}}}, "values": {"surface_energy_J_per_m2": 1.4, "ionisation_energy_eV": 5.13, "electron_affinity_eV": 3.73, "ionisation_energy_hse06_eV": 5.84, "electron_affinity_hse06_eV": 3.28, "gap_at_face_eV": 0.93, "filled_surface_states_above_valence_top_eV": 0.48, "tensile_surface_stress_averaged_over_directions_N_per_m": -0.2, "outer_atoms_move_out_from_slab_middle_A": {"O": 0.02}, "moment_within_spheres_of_topmost_atoms_μB": {"Mn": 2.43}, "their_moment_within_spheres_in_the_crystal_μB": {"Mn": 2.47}}, "ground_state": {"method": "r²SCAN+U", "program": "dft", "energy_above_hull_meV_per_atom": 7, "magnetic_order": "antiferromagnetic"}, "notes_on_the_results": {"notes": ["Relaxed in a learned potential, the crystal itself gains a little by distorting, which may have lowered this surface energy by up to 0.13 J/m².", "The gap at the face isn't converged with thickness: a thinner slab's is at most 0.44 eV.", "The surface stress isn't converged with thickness: a thinner slab gives 0.2 N/m.", "Another cut of this face gives 1.55 J/m², as the mean of its two sides.", "The remaining notes are on the crystal's structure and ground state.", "The crystal lies 7 meV per atom above another structure of this formula, one from the Materials Project in space group I4_1/acd."]}, "run_times": {"this_property": ["The learned potential PET-OMat, first guess at the structure, which DFT may not use (14 atoms): 9 s on 4 vCPUs (AMD EPYC).", "The learned potential PET-OMat, screening and relaxations of candidate slabs, 5 runs: from 44 s (at most 96 atoms, 1 face) to 5.3 min (at most 200 atoms, 4 faces) on 16 vCPUs, summing to 14 min.", "r²SCAN+U relaxation in a fixed cell, 8 runs (spin-polarised, cell with vacuum): from 51 s (28 atoms, 16 k-points, 6 steps) to 3.6 min (70 atoms, 12 k-points, 6 steps) on 16 vCPUs (AMD EPYC), summing to 15 min.", "r²SCAN+U single point, 14 runs (spin-polarised): from 15 s (14 atoms, 84 k-points) to 4.7 min (70 atoms, 20 k-points, cell with vacuum) on 16 vCPUs (AMD EPYC), summing to 21 min.", "r²SCAN+U single point, 4 runs (spin-polarised): from 21 s (14 atoms, 80 k-points) to 87 s (28 atoms, 9 k-points, cell with vacuum) on 4 vCPUs (AMD EPYC), summing to 3.5 min.", "r²SCAN+U single point with band energies, 4 runs (spin-polarised, cell with vacuum): from 2.0 min (42 atoms, 16 k-points, bands at 26 k-points) to 5.6 min (126 atoms, 12 k-points, bands at 14 k-points) on 16 vCPUs (AMD EPYC), summing to 16 min.", "r²SCAN+U single point with band energies (14 atoms, 48 k-points, bands at 1 k-point, spin-polarised): 14 s on 4 vCPUs (AMD EPYC).", "HSE06 single point with band energies (14 atoms, 48 k-points, bands at 3 k-points, spin-polarised): 40 s on 16 vCPUs (AMD EPYC).", "HSE06 single point (84 atoms, 6 k-points, spin-polarised, cell with vacuum): 1.7 h on 32 vCPUs (AMD EPYC).", "HSE06 single point, 3 runs (9 k-points, spin-polarised, cell with vacuum): from 19 min (28 atoms) to 44 min (42 atoms) on 16 vCPUs (AMD EPYC), summing to 1.8 h.", "Together these used 100 vCPU-hours.", "These runs were for 4 cuts of its faces together."]}}